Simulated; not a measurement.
{"formula": "Mg2PSe", "space_group": "Cm", "property": "spin–orbit splittings at the band edges", "method": {"name": "r²SCAN with spin–orbit coupling", "program": "dft", "known_error": "In our tests on 11 semiconductors with no atom heavier than tellurium, r²SCAN's split-off energies were typically 5% under the measured ones (in Carrier and Wei, arXiv:cond-mat/0403409), while its gaps are usually too narrow, and its spin splittings have had only one test against measurement (Sakano et al., arXiv:1205.3005)."}, "notes": ["The bands, and so the gap, were made self-consistent with spin–orbit coupling, with no atom moved.", "Coordinates of k are in the reciprocal axes of the conventional cell.", "The remaining notes are on the crystal's structure and ground state.", "The gap in r²SCAN is typically 20 to 30% too narrow, by our tests."], "values": {"r²SCAN_gap_without_the_coupling_eV": 1.53, "r²SCAN_gap_with_the_coupling_eV": 1.53, "valence_top_at": "near k = (0.22, 0, −0.44)", "conduction_bottom_at": "zone-boundary point k = (0, 0, 0.5)", "valence_spin_splitting_meV": 0, "conduction_spin_splitting_meV": 0, "conduction_spin_splitting_coefficient_α_eV_Å": "under 0.05"}, "structure": {"cell": {"a": 7.391, "b": 4.33, "c": 12.32, "beta": 101.31}, "sites": [["Mg", "2a", 0, 0, 0], ["Mg", "2a", 0.1681, 0, 0.557], ["Mg", "2a", 0.4213, 0, 0.2778], ["Mg", "2a", 0.6672, 0, 0.7694], ["P", "2a", 0.0212, 0, 0.792], ["P", "2a", 0.8497, 0, 0.6151], ["Se", "2a", 0.107, 0, 0.3409], ["Se", "2a", 0.3554, 0, 0.0629]], "relaxed_in": "r²SCAN", "starting_structure": "a calculated one from the Alexandria database"}, "ground_state": {"method": "r²SCAN", "program": "dft", "energy_above_hull_meV_per_atom": 105, "magnetic_order": "none"}, "notes_on_the_results": {"notes": ["Without the coupling, neither edge is a threefold level that lies clear of the other bands, so no split-off energy is given.", "Spins at the valence edge: the band's two branches lie within 1 meV of each other. The edge is a valley away from the k-points at which time reversal makes them meet, so it has no linear coefficient.", "Spins at the conduction edge: the band's two branches lie within 1 meV of each other. Near the zone-boundary point k = (0, 0, 0.5) they have no splitting that is linear in k, or one with a coefficient under 0.05 eV Å. The fit gives about 0.026, which is too small to be resolved here.", "The remaining notes are on the crystal's structure and ground state.", "The crystal's relaxation began in space group P1 with 8 atoms in the primitive cell, and ended within 0.03 Å of the higher symmetry of space group Cm."]}, "run_times": {"this_property": ["r²SCAN+SOC single point with band energies (8 atoms, 60 k-points, with a search for the band edges over many further k-points): 42 s on 16 vCPUs (Intel Xeon)."]}}